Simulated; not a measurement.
{"material": "HfGa₂ on Si(110)", "family": "metallic compounds on silicon and germanium", "design": {"semiconductor": "Si", "face": "(110)", "contact": "HfGa2"}, "name": "HfGa₂ on Si(110)", "semiconductor": "Si", "semiconductor_face": "(110)", "contact": "HfGa2", "contact_structure": "relaxed from COD 1522868", "contact_space_group": "I4_1/amd", "spin": "none, so any magnetic order is left out", "terminating_element": null, "segregated_element": null, "method": "Periodic cells of alternating semiconductor and contact, each with two interfaces and its own orientation of the contact, which takes the strain. The learned potential PET-MAD chose each cell's endings and arrangement. Our DFT code then relaxed all but the semiconductor's middle in r²SCAN (PAW, 480 eV). A barrier joins r²SCAN's Fermi level to the bulk's HSE06 band edges through the electrostatic potential in that middle, with spin–orbit coupling in the valence edge. It and the interface energy are means of the cell's two interfaces. The interface energy is against the bulk semiconductor and the strained contact, whose strain energy is the learned potential's, at the chemical potentials given, and against the pure element for any added atoms. A relaxation has settled once its forces are under 0.12 eV/Å and the next step promises under 0.03 eV, or once they are under 0.35 eV/Å and two steps have gained under 0.03 eV.", "check_against_measurements": {"summary": "This method failed its comparison with measurements on such contacts. Against published barriers of 12 compound contacts on Si and Ge, half of them sputtered nitrides and most with one reading, it was 0.30 eV off (root mean square). The difference between two contacts was 0.36 eV off, which is worse than the 0.26 eV of predicting none, and had the right sign in only 7 of 18 pairs that differ by 0.2 eV or more. Three of the nitrides, including the worst miss, had an amorphous layer at the interface, which the calculation lacks, but it fails without them too. SiGe and interface energies are unchecked. So these values are this method's, and aren't known to be a real contact's.", "properties": {}}, "notes": ["with one cell, the barrier is that of the arrangement found, and another search could give a different one", "every interface is clean and at 0 K; the search lets the outer 3 to 4 Å of each crystal mix, which for a reactive metal can take up most or all of the contact, as that may be only 11 Å thick", "the search is short and can miss the lowest arrangement, and the barriers have no image lowering or band bending", "the k-mesh is shifted to leave out the zone's centre, so states at a band's very edge aren't sampled; a negative barrier means that the Fermi level lies in the band, and its size is rough", "VASP supplied the band edges' small steps from the k-mesh to the true extrema, and the spin–orbit shift"], "electron_barrier_eV": 0.34, "hole_barrier_eV": 0.78, "hse06_band_gap_eV": 1.12, "interface_energy_J_per_m2": 0.71, "values_are": "means over the cells", "cells_without_a_result": 0, "barrier_standard_error_eV": 0.14, "barrier_standard_error_is": "from the 0.14 eV by which such a contact's cells usually scatter", "chemical_potentials_against_the_elements_eV": {"Si": 0.0, "Hf": -0.75, "Ga": -0.38}, "cells": [{"contact_face": "(001)", "contact_strains_percent": [1.2, -4.6], "area_angstrom2": 62.8, "formula": "Ga56Hf35Si84", "electron_barrier_eV": 0.34, "hole_barrier_eV": 0.78, "interface_energy_J_per_m2": 0.71, "rough_electron_barriers_at_the_semiconductors_upper_and_lower_faces_from_the_field_in_its_middle_eV": [0.2, 0.47], "k_mesh": [6, 2, 1], "largest_force_eV_per_angstrom": 0.098, "relaxation_settled": true, "thickest_mixed_layer_angstrom": 0.1, "contact_atoms": 91, "contact_atoms_over_3.6_angstrom_from_the_semiconductors": 74, "structure_from_the_learned_potential": {"lattice_angstrom": [[0.0, 5.44, 0.0], [-11.539, 0.0, 0.0], [-2.72, 0.005, 51.652]], "species": ["Hf", "Hf", "Hf", "Hf", "Ga", "Ga", "Ga", "Ga", "Ga", "Ga", "Ga", "Ga", "Hf", "Hf", "Hf", "Hf", "Si", "Si", "Si", "Si", "Si", "Si", "Hf", "Si", "Si", "Si", "Si", "Si", "Si", "Si", "Si", "Si", "Si", "Si", "Si", "Si", "Si", "Si", "Si", "Si", "Si", "Si", "Si", "Si", "Si", "Si", "Si", "Si", "Si", "Si", "Si", "Si", "Si", "Si", "Si", "Si", "Si", "Si", "Si", "Si", "Si", "Si", "Si", "Si", "Si", "Si", "Si", "Si", "Si", "Si", "Si", "Si", "Si", "Si", "Si", "Si", "Si", "Si", "Si", "Si", "Si", "Si", "Si", "Si", "Si", "Si", "Si", "Si", "Si", "Si", "Si", "Si", "Si", "Si", "Si", "Si", "Si", "Si", "Si", "Si", "Si", "Hf", "Hf", "Hf", "Hf", "Hf", "Hf", "Ga", "Ga", "Ga", "Ga", "Ga", "Ga", "Ga", "Ga", "Hf", "Hf", "Hf", "Hf", "Ga", "Ga", "Ga", "Ga", "Ga", "Ga", "Ga", "Ga", "Hf", "Hf", "Hf", "Hf", "Ga", "Ga", "Ga", "Ga", "Ga", "Ga", "Ga", "Ga", "Hf", "Hf", "Hf", "Hf", "Ga", "Ga", "Ga", "Ga", "Ga", "Ga", "Ga", "Ga", "Hf", "Hf", "Hf", "Hf", "Ga", "Ga", "Ga", "Ga", "Ga", "Ga", "Ga", "Ga", "Hf", "Hf", "Hf", "Hf", "Ga", "Ga", "Ga", "Ga", "Ga", "Ga", "Ga", "Ga"], "cartesian_positions_angstrom": [[-3.454, 2.106, -16.418], [-9.239, 2.128, -16.388], [-0.556, 4.76, -16.383], [-6.338, 4.915, -16.382], [-6.327, 2.19, -16.021], [-9.252, 4.859, -15.986], [-0.553, 2.028, -15.966], [-3.462, 4.831, -15.979], [-7.807, 3.507, -14.325], [-2.074, 3.347, -14.286], [-4.898, 0.895, -14.223], [-10.656, 0.665, -14.139], [-7.832, 0.799, -13.744], [-1.941, 0.596, -13.724], [-5.04, 3.657, -13.682], [-10.684, 3.377, -13.633], [-6.592, 2.379, -11.766], [-3.105, 4.269, -11.754], [-0.605, 4.635, -11.735], [-7.792, 4.442, -11.705], [-9.012, 2.307, -11.719], [-1.374, 2.364, -11.694], [-3.986, 1.591, -11.688], [-5.828, 1.334, -9.644], [-3.759, 5.38, -9.639], [-0.022, 0.052, -9.627], [-9.566, 1.344, -9.633], [-7.707, 5.37, -9.548], [-1.896, 1.456, -9.544], [-5.757, 2.693, -7.705], [-11.513, 4.104, -7.716], [-9.621, 2.703, -7.708], [-3.86, 4.089, -7.677], [-7.687, 4.022, -7.663], [-1.911, 2.792, -7.653], [-1.915, 1.37, -5.771], [-9.614, 1.357, -5.772], [-5.768, 1.355, -5.765], [0.008, 0.004, -5.774], [-7.691, -0.01, -5.771], [-3.847, 0.02, -5.761], [0.0, 4.08, -3.846], [-7.693, 4.08, -3.846], [-3.846, 4.08, -3.846], [-9.616, 2.72, -3.846], [-5.77, 2.72, -3.846], [-1.923, 2.72, -3.846], [-9.616, 1.36, -1.923], [-5.77, 1.36, -1.923], [-1.923, 1.36, -1.923], [-7.693, 0.0, -1.923], [-3.846, 0.0, -1.923], [0.0, 0.0, -1.923], [-7.693, 4.08, 0.0], [-3.846, 4.08, 0.0], [0.0, 4.08, 0.0], [-5.77, 2.72, 0.0], [-1.923, 2.72, 0.0], [-9.616, 2.72, 0.0], [-5.77, 1.36, 1.923], [-1.923, 1.36, 1.923], [-9.616, 1.36, 1.923], [-3.846, 0.0, 1.923], [0.0, 0.0, 1.923], [-7.693, 0.0, 1.923], [-3.846, 4.08, 3.846], [0.0, 4.08, 3.846], [-7.693, 4.08, 3.846], [-1.923, 2.72, 3.846], [-9.616, 2.72, 3.846], [-5.77, 2.72, 3.846], [-1.927, 1.353, 5.767], [-9.617, 1.356, 5.768], [-5.775, 1.356, 5.771], [-0.004, -0.001, 5.771], [-7.698, -0.001, 5.768], [-3.85, -0.0, 5.767], [-11.548, 4.052, 7.679], [-3.848, 4.069, 7.682], [-5.778, 2.735, 7.686], [-7.7, 4.086, 7.695], [-9.621, 2.716, 7.693], [-1.93, 2.699, 7.701], [-11.542, 5.419, 9.59], [-3.874, 5.439, 9.59], [-5.766, 1.367, 9.602], [-7.7, 0.028, 9.61], [-9.64, 1.341, 9.608], [-1.937, 1.312, 9.618], [-7.717, 4.057, 11.47], [-1.907, 2.703, 11.493], [-3.776, 4.149, 11.547], [-0.034, 4.134, 11.55], [-9.598, 2.654, 11.55], [-5.828, 2.632, 11.575], [-3.018, 5.396, 13.555], [-0.615, 5.335, 13.587], [-8.857, 1.654, 13.61], [-8.126, 4.84, 13.64], [-6.375, 1.393, 13.674], [-2.803, 2.317, 13.675], [-11.432, 2.617, 13.765], [-5.378, 4.074, 13.783], [-10.245, 0.281, 15.523], [-4.484, 1.048, 15.633], [-2.011, 3.875, 15.665], [-7.768, 3.139, 15.681], [-1.508, 1.14, 16.164], [-7.459, 0.486, 16.254], [-10.658, 3.095, 16.343], [-4.802, 3.673, 16.364], [-9.06, 4.676, 17.976], [-6.172, 2.079, 18.001], [-3.276, 5.018, 17.998], [-0.409, 2.14, 18.356], [-3.257, 2.265, 18.382], [-0.39, 4.857, 18.386], [-9.072, 1.969, 18.422], [-6.186, 4.804, 18.492], [-7.638, 0.701, 20.37], [-4.674, 3.543, 20.366], [-1.888, 0.743, 20.344], [-10.438, 3.517, 20.349], [-4.74, 0.831, 20.336], [-1.81, 3.494, 20.382], [-10.534, 0.76, 20.387], [-7.604, 3.41, 20.378], [-6.158, 4.846, 22.3], [-3.286, 2.133, 22.301], [-0.403, 4.848, 22.319], [-9.062, 2.099, 22.31], [-6.174, 2.125, 22.688], [-3.293, 4.854, 22.705], [-0.403, 2.128, 22.679], [-9.043, 4.821, 22.703], [-4.728, 0.765, 24.525], [-1.852, 3.49, 24.533], [-10.494, 0.754, 24.537], [-7.614, 3.477, 24.525], [-7.605, 0.759, 24.914], [-4.739, 3.481, 24.914], [-1.84, 0.772, 24.906], [-10.505, 3.472, 24.905], [-9.065, 4.847, 26.835], [-6.176, 2.125, 26.846], [-3.29, 4.847, 26.835], [-0.405, 2.125, 26.843], [-9.049, 2.131, 26.862], [-6.165, 4.847, 26.871], [-3.278, 2.127, 26.862], [-0.396, 4.847, 26.862], [-7.618, 0.76, 28.79], [-4.724, 3.473, 28.79], [-1.845, 0.754, 28.791], [-10.498, 3.482, 28.792], [-10.501, 0.762, 29.165], [-7.613, 3.481, 29.167], [-4.732, 0.754, 29.168], [-1.845, 3.474, 29.165], [-9.057, 2.127, 31.009], [-6.169, 4.84, 31.004], [-3.288, 2.108, 31.008], [-0.401, 4.841, 31.007], [-9.054, 4.847, 31.384], [-6.172, 2.121, 31.385], [-3.287, 4.827, 31.385], [-0.402, 2.121, 31.383], [-10.503, 0.782, 33.316], [-7.616, 3.504, 33.33], [-4.713, 0.75, 33.326], [-1.834, 3.476, 33.313], [-7.614, 0.778, 33.32], [-4.735, 3.469, 33.334], [-1.856, 0.756, 33.341], [-10.506, 3.506, 33.341]]}, "structure_relaxed_in_r2scan": {"lattice_angstrom": [[0.0, 5.44, 0.0], [-11.539, 0.0, 0.0], [-2.722, 0.007, 51.639]], "species": ["Hf", "Hf", "Hf", "Hf", "Ga", "Ga", "Ga", "Ga", "Ga", "Ga", "Ga", "Ga", "Hf", "Hf", "Hf", "Hf", "Si", "Si", "Si", "Si", "Si", "Si", "Hf", "Si", "Si", "Si", "Si", "Si", "Si", "Si", "Si", "Si", "Si", "Si", "Si", "Si", "Si", "Si", "Si", "Si", "Si", "Si", "Si", "Si", "Si", "Si", "Si", "Si", "Si", "Si", "Si", "Si", "Si", "Si", "Si", "Si", "Si", "Si", "Si", "Si", "Si", "Si", "Si", "Si", "Si", "Si", "Si", "Si", "Si", "Si", "Si", "Si", "Si", "Si", "Si", "Si", "Si", "Si", "Si", "Si", "Si", "Si", "Si", "Si", "Si", "Si", "Si", "Si", "Si", "Si", "Si", "Si", "Si", "Si", "Si", "Si", "Si", "Si", "Si", "Si", "Si", "Hf", "Hf", "Hf", "Hf", "Hf", "Hf", "Ga", "Ga", "Ga", "Ga", "Ga", "Ga", "Ga", "Ga", "Hf", "Hf", "Hf", "Hf", "Ga", "Ga", "Ga", "Ga", "Ga", "Ga", "Ga", "Ga", "Hf", "Hf", "Hf", "Hf", "Ga", "Ga", "Ga", "Ga", "Ga", "Ga", "Ga", "Ga", "Hf", "Hf", "Hf", "Hf", "Ga", "Ga", "Ga", "Ga", "Ga", "Ga", "Ga", "Ga", "Hf", "Hf", "Hf", "Hf", "Ga", "Ga", "Ga", "Ga", "Ga", "Ga", "Ga", "Ga", "Hf", "Hf", "Hf", "Hf", "Ga", "Ga", "Ga", "Ga", "Ga", "Ga", "Ga", "Ga"], "cartesian_positions_angstrom": [[-3.448, 2.105, -16.449], [-9.235, 2.115, -16.417], [-0.542, 4.772, -16.41], [-6.326, 4.885, -16.403], [-6.326, 2.162, -16.007], [-9.235, 4.844, -15.974], [-0.554, 2.039, -15.958], [-3.451, 4.827, -15.968], [-7.818, 3.492, -14.333], [-2.061, 3.353, -14.311], [-4.871, 0.859, -14.266], [-10.634, 0.664, -14.194], [-7.802, 0.795, -13.742], [-1.949, 0.591, -13.72], [-5.044, 3.61, -13.7], [-10.669, 3.369, -13.633], [-6.59, 2.419, -11.796], [-3.088, 4.286, -11.809], [-0.62, 4.625, -11.757], [-7.841, 4.47, -11.705], [-9.005, 2.293, -11.726], [-1.376, 2.302, -11.727], [-4.014, 1.594, -11.693], [-5.855, 1.328, -9.644], [-3.751, 5.372, -9.648], [-0.032, 0.03, -9.638], [-9.581, 1.338, -9.627], [-7.724, 5.36, -9.529], [-1.895, 1.455, -9.542], [-5.762, 2.682, -7.713], [-11.522, 4.104, -7.716], [-9.636, 2.698, -7.709], [-3.873, 4.09, -7.682], [-7.696, 4.01, -7.652], [-1.922, 2.793, -7.656], [-1.921, 1.372, -5.773], [-9.619, 1.355, -5.774], [-5.772, 1.356, -5.767], [0.003, 0.004, -5.777], [-7.694, -0.012, -5.77], [-3.851, 0.017, -5.765], [0.0, 4.08, -3.846], [-7.693, 4.08, -3.846], [-3.846, 4.08, -3.846], [-9.616, 2.72, -3.846], [-5.77, 2.72, -3.846], [-1.923, 2.72, -3.846], [-9.616, 1.36, -1.923], [-5.77, 1.36, -1.923], [-1.923, 1.36, -1.923], [-7.693, 0.0, -1.923], [-3.846, 0.0, -1.923], [0.0, 0.0, -1.923], [-7.693, 4.08, 0.0], [-3.846, 4.08, 0.0], [0.0, 4.08, 0.0], [-5.77, 2.72, 0.0], [-1.923, 2.72, 0.0], [-9.616, 2.72, 0.0], [-5.77, 1.36, 1.923], [-1.923, 1.36, 1.923], [-9.616, 1.36, 1.923], [-3.846, 0.0, 1.923], [0.0, 0.0, 1.923], [-7.693, 0.0, 1.923], [-3.846, 4.08, 3.846], [0.0, 4.08, 3.846], [-7.693, 4.08, 3.846], [-1.923, 2.72, 3.846], [-9.616, 2.72, 3.846], [-5.77, 2.72, 3.846], [-1.923, 1.362, 5.775], [-9.616, 1.364, 5.774], [-5.771, 1.36, 5.774], [-0.001, 0.0, 5.775], [-7.696, 0.002, 5.767], [-3.843, 0.0, 5.77], [-11.541, 4.062, 7.691], [-3.842, 4.079, 7.69], [-5.775, 2.747, 7.684], [-7.697, 4.102, 7.7], [-9.612, 2.722, 7.702], [-1.923, 2.704, 7.715], [-11.527, 5.423, 9.608], [-3.874, 5.45, 9.599], [-5.76, 1.389, 9.599], [-7.69, 0.045, 9.614], [-9.632, 1.363, 9.628], [-1.928, 1.316, 9.633], [-7.684, 4.101, 11.487], [-1.914, 2.73, 11.492], [-3.773, 4.168, 11.545], [-0.021, 4.164, 11.578], [-9.551, 2.68, 11.562], [-5.818, 2.633, 11.579], [-3.022, 5.304, 13.592], [-0.604, 5.368, 13.625], [-8.827, 1.662, 13.632], [-8.151, 4.829, 13.686], [-6.37, 1.401, 13.703], [-2.681, 2.234, 13.679], [-11.37, 2.633, 13.779], [-5.426, 4.087, 13.773], [-10.251, 0.351, 15.554], [-4.453, 1.029, 15.622], [-1.985, 3.82, 15.679], [-7.799, 3.165, 15.709], [-1.577, 1.056, 16.189], [-7.475, 0.522, 16.29], [-10.652, 3.158, 16.385], [-4.831, 3.669, 16.378], [-9.059, 4.707, 17.988], [-6.17, 2.086, 17.993], [-3.292, 4.974, 17.978], [-0.419, 2.116, 18.275], [-3.276, 2.224, 18.405], [-0.397, 4.844, 18.416], [-9.068, 1.997, 18.458], [-6.204, 4.816, 18.516], [-7.657, 0.693, 20.408], [-4.686, 3.531, 20.379], [-1.9, 0.726, 20.353], [-10.456, 3.497, 20.37], [-4.753, 0.817, 20.373], [-1.812, 3.467, 20.399], [-10.537, 0.759, 20.413], [-7.585, 3.4, 20.415], [-6.161, 4.838, 22.346], [-3.288, 2.123, 22.328], [-0.406, 4.837, 22.341], [-9.066, 2.101, 22.355], [-6.176, 2.116, 22.688], [-3.29, 4.845, 22.681], [-0.405, 2.118, 22.681], [-9.048, 4.82, 22.686], [-4.725, 0.759, 24.542], [-1.848, 3.487, 24.541], [-10.499, 0.747, 24.547], [-7.612, 3.473, 24.546], [-7.609, 0.753, 24.915], [-4.732, 3.478, 24.902], [-1.841, 0.769, 24.907], [-10.501, 3.467, 24.901], [-9.054, 4.834, 26.824], [-6.171, 2.116, 26.826], [-3.286, 4.843, 26.819], [-0.4, 2.116, 26.827], [-9.057, 2.117, 26.868], [-6.172, 4.838, 26.869], [-3.285, 2.122, 26.862], [-0.4, 4.838, 26.862], [-7.614, 0.762, 28.793], [-4.728, 3.476, 28.778], [-1.842, 0.759, 28.789], [-10.5, 3.483, 28.782], [-10.495, 0.762, 29.142], [-7.614, 3.482, 29.138], [-4.729, 0.758, 29.139], [-1.844, 3.478, 29.136], [-9.054, 2.126, 31.012], [-6.169, 4.841, 31.007], [-3.287, 2.109, 31.011], [-0.401, 4.844, 31.014], [-9.056, 4.843, 31.342], [-6.168, 2.124, 31.339], [-3.288, 4.83, 31.33], [-0.395, 2.124, 31.328], [-10.505, 0.766, 33.274], [-7.612, 3.502, 33.281], [-4.73, 0.73, 33.282], [-1.843, 3.463, 33.266], [-7.62, 0.776, 33.296], [-4.708, 3.453, 33.303], [-1.848, 0.745, 33.302], [-10.507, 3.495, 33.313]]}}], "notes_on_the_results": {"notes": ["the chemical potentials given are in the middle of the range that the two crystals allow; the search could add or remove atoms at those, as if from a reservoir, and the interface energy includes what that gained; had the two crystals been their only source, with pure elements left over, the same cells would give about 1.4 J/m², or less if those elements reacted in turn"]}, "run_times": ["structure search with the learned potential PET-MAD, 2 runs (175 to 228 atoms): 600 to 1,039 s each on 16 vCPUs (AMD EPYC, Intel Xeon).", "r²SCAN relaxation in our DFT code (175 atoms): 477 s on 16 vCPUs (Intel Xeon).", "r²SCAN single point in our DFT code (175 atoms): 2,781 s on 16 vCPUs (Intel Xeon)."]}